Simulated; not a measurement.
{"formula": "EuTiO3Cl", "space_group": "C2/m", "property": "band gap", "method": {"name": "HSE06, without phonons or spin–orbit coupling", "program": "dft", "known_error": "We have no test on trivalent europium, whose empty 4f level may set the gap, and in our tests on three chalcogenides of divalent europium, whose gaps start from 4f levels, HSE06 was 1 to 1.5 eV narrower than the measured gap."}, "notes": ["The least direct gap is taken within one spin.", "HSE06's band edges were sought on its k-mesh, at points where the ground state's bands lie at or near their edges, and where its own levels pointed to a narrower gap. So a place that symmetry doesn't fix is usually taken from those bands, and is only rough.", "HSE06 with spin–orbit coupling isn't set up here for magnets.", "Spin–orbit coupling, which is left out, splits a partly filled f shell, and may change this gap markedly.", "Coordinates of k are in the reciprocal axes of the conventional cell.", "The remaining notes are on the crystal's structure and ground state.", "r²SCAN puts Eu's filled 4f levels too high, which narrows the gap of a compound of divalent Eu or closes it, and its volume can be 5% too small. It also binds trivalent Eu too weakly, by about 0.6 eV for each Eu atom beyond its usual error, in our test against measurement.", "r²SCAN can choose the wrong magnetic order, or give one to a crystal that really has none."], "caution": "The crystal's structure or ground state is in some doubt; see the notes after the results.", "values": {"band_gap_eV": 3.06, "gap_type": "indirect", "valence_top_at": "near k = (0.67, 0, −0.67)", "conduction_bottom_at": "Γ", "least_direct_gap_eV": 3.12, "least_direct_gap_at": "Γ", "band_gap_with_spin_orbit_eV": null}, "structure": {"cell": {"a": 9.778, "b": 3.904, "c": 10.104, "beta": 106.62}, "sites": [["Eu", "4i", 0.2209, 0, 0.2043], ["Ti", "4i", 0.3803, 0, 0.5658], ["O", "4i", 0.168, 0, 0.4389], ["O", "4i", 0.3521, 0, 0.7411], ["O", "4i", 0.4233, 0, 0.3794], ["Cl", "4i", 0.112, 0, 0.9017]], "relaxed_in": "r²SCAN", "starting_structure": "a calculated one from the Materials Project"}, "ground_state": {"method": "r²SCAN", "program": "dft", "energy_above_hull_meV_per_atom": 0, "band_gap_eV": 0.41, "magnetic_order": "ferromagnetic", "kind_of_order_is_decided_in_this_method": false}, "notes_on_the_results": {"notes": ["Both edges belong to the majority spin.", "The remaining notes are on the crystal's structure and ground state.", "Its Eu has a moment of about 6 μB, which marks it as trivalent, or nearly so. The real trivalent ion has no moment in its ground state, since its orbital moment, which is left out here, cancels its spin. r²SCAN also puts its one empty majority-spin 4f level at or just above the Fermi level, which closes any real gap or makes it far too narrow.", "The magnetic order is undecided, since the lowest states are too close to rank with confidence.", "The gap depends on the order: in r²SCAN and on the same k-points, another state, with opposed spins and no net moment, has a gap that is 0.06 eV wider."]}, "run_times": {"this_property": ["HSE06 single point with band energies (12 atoms, 54 k-points, bands at 7 k-points, spin-polarised): 45 s on 16 vCPUs (AMD EPYC)."]}}